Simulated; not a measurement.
{"series": "Core levels after a step on hydroxylated α-Al₂O₃(0001), with 15.3 bridging OH per nm²: AlEt₃ monomer loses one Et after another, the first as it arrives from the gas", "what_changes": "the number of ligands already lost", "about": "These values are gathered from the members' own records, and the series may have further members that aren't given here. A pair of members is compared in the methods that have both. The methods disagree on it if two put it in opposite orders, each by more than any stated margin, and it's otherwise too close to tell if one is within that margin. Signs are counted likewise. A percentage is null where the mean size is within the margin. Agreement between methods doesn't show that they're right.", "quantities": [{"quantity": "Al 2p3/2 binding energy from the clean face's vacuum level, in eV", "methods_and_checks": ["Plane-wave PAW DFT in VASP 6.6.1, as the difference of total energies with and without a core hole, corrected on a surface for the hole's periodic images. Each functional takes the same structure, which r²SCAN+rVV10 in our DFT code relaxed, mostly from a learned potential's proposal. Each element's binding energies are tied to one measured line, so the functionals' agreement on their size shows little, and it's their changes between members that test them. The runs have a frozen core, and on our test molecules r²SCAN's 2p shifts of Al, Si, P and S were on average 6 to 7% larger than all-electron PySCF's, by up to 0.6 eV, and some metals' were off by as large a share or more. A small shift whose initial- and final-state parts nearly cancel can be off by a larger one. A member with unlike atoms of an element gives the sort that its note names. Unless the quantity names an element, that atom can be of another element from one member to the next, as the one that binds comes first. Outside metals each face has its own zero, its vacuum level, so a change of binding energy between faces includes that of their potentials, and spectra wouldn't show it as it stands. Members can differ in their site and coverage, and their own records have the known errors."], "members": [{"member": "0", "note": "2p3/2 of Al in C4H10Al, bonded to 2 C, and to 2 O of the surface; its sort is unchecked against measurements", "r²SCAN": 77.04, "HSE06": 76.97, "PBEsol": 76.94}, {"member": "1", "note": "2p3/2 of Al in C2H5Al, bonded to C, and to 3 O of the surface; its sort is unchecked against measurements", "r²SCAN": 77.14, "HSE06": 77.08, "PBEsol": 77.02}, {"member": "2", "note": "2p3/2 of Al, bonded to 3 O and Al of the surface; its sort is unchecked against measurements", "r²SCAN": 77.43, "HSE06": 77.37, "PBEsol": 77.23}], "agreement": {"margin": 0.1, "all methods": {"on_each_member's_sign": {"agree": 3, "disagree": 0}, "on_each_pair's_order": {"agree": 2, "disagree": 0, "too_close_to_tell": 1}}, "HSE06 against r²SCAN": {"on_each_member's_sign": {"agree": 3, "disagree": 0}, "on_each_pair's_order": {"agree": 2, "disagree": 0, "too_close_to_tell": 1}, "mean_difference": -0.0633, "mean_absolute_difference_as_percent_of_the_mean_size": 0.1, "mean_absolute_difference_in_changes_between_members_as_percent_of_their_mean_size": 2.6}, "PBEsol against r²SCAN": {"on_each_member's_sign": {"agree": 3, "disagree": 0}, "on_each_pair's_order": {"agree": 2, "disagree": 0, "too_close_to_tell": 1}, "mean_difference": -0.14, "mean_absolute_difference_as_percent_of_the_mean_size": 0.2, "mean_absolute_difference_in_changes_between_members_as_percent_of_their_mean_size": 25.6}}}, {"quantity": "C 1s binding energy from the clean face's vacuum level, in eV", "methods_and_checks": ["Plane-wave PAW DFT in VASP 6.6.1, as the difference of total energies with and without a core hole, corrected on a surface for the hole's periodic images. Each functional takes the same structure, which r²SCAN+rVV10 in our DFT code relaxed, mostly from a learned potential's proposal. Each element's binding energies are tied to one measured line, so the functionals' agreement on their size shows little, and it's their changes between members that test them. The runs have a frozen core, and on our test molecules r²SCAN's 2p shifts of Al, Si, P and S were on average 6 to 7% larger than all-electron PySCF's, by up to 0.6 eV, and some metals' were off by as large a share or more. A small shift whose initial- and final-state parts nearly cancel can be off by a larger one. A member with unlike atoms of an element gives the sort that its note names. Unless the quantity names an element, that atom can be of another element from one member to the next, as the one that binds comes first. Outside metals each face has its own zero, its vacuum level, so a change of binding energy between faces includes that of their potentials, and spectra wouldn't show it as it stands. Members can differ in their site and coverage, and their own records have the known errors."], "members": [{"member": "0", "note": "1s of C in C4H10Al, bonded to 2 H, C and Al; its sort is unchecked against measurements", "r²SCAN": 287.6, "HSE06": 287.64, "PBEsol": 287.74}, {"member": "1", "note": "1s of C in C2H5Al, bonded to 2 H, C and Al; its sort is unchecked against measurements", "r²SCAN": 287.8, "HSE06": 287.85, "PBEsol": 287.93}], "agreement": {"margin": 0.1, "all methods": {"on_each_member's_sign": {"agree": 2, "disagree": 0}, "on_each_pair's_order": {"agree": 1, "disagree": 0}}, "HSE06 against r²SCAN": {"on_each_member's_sign": {"agree": 2, "disagree": 0}, "on_each_pair's_order": {"agree": 1, "disagree": 0}, "mean_difference": 0.045, "mean_absolute_difference_as_percent_of_the_mean_size": 0.0, "mean_absolute_difference_in_changes_between_members_as_percent_of_their_mean_size": 5.0}, "PBEsol against r²SCAN": {"on_each_member's_sign": {"agree": 2, "disagree": 0}, "on_each_pair's_order": {"agree": 1, "disagree": 0}, "mean_difference": 0.135, "mean_absolute_difference_as_percent_of_the_mean_size": 0.0, "mean_absolute_difference_in_changes_between_members_as_percent_of_their_mean_size": 5.0}}}, {"quantity": "shift from the substrate's own line, of a surface atom that the species has changed, in eV", "methods_and_checks": ["Plane-wave PAW DFT in VASP 6.6.1, as the difference of total energies with and without a core hole, corrected on a surface for the hole's periodic images. Each functional takes the same structure, which r²SCAN+rVV10 in our DFT code relaxed, mostly from a learned potential's proposal. Each element's binding energies are tied to one measured line, so the functionals' agreement on their size shows little, and it's their changes between members that test them. The runs have a frozen core, and on our test molecules r²SCAN's 2p shifts of Al, Si, P and S were on average 6 to 7% larger than all-electron PySCF's, by up to 0.6 eV, and some metals' were off by as large a share or more. A small shift whose initial- and final-state parts nearly cancel can be off by a larger one. A member with unlike atoms of an element gives the sort that its note names. Unless the quantity names an element, that atom can be of another element from one member to the next, as the one that binds comes first. Outside metals each face has its own zero, its vacuum level, so a change of binding energy between faces includes that of their potentials, and spectra wouldn't show it as it stands. Members can differ in their site and coverage, and their own records have the known errors."], "members": [{"member": "0", "note": "1s of surface O bonded to 2 Al, and to Al of the species; its sort is unchecked against measurements", "r²SCAN": -0.19, "HSE06": -0.19, "PBEsol": -0.2}, {"member": "1", "note": "1s of surface O bonded to 2 Al, and to Al of the species; its sort is unchecked against measurements", "r²SCAN": -0.17, "HSE06": -0.17, "PBEsol": -0.18}, {"member": "2", "note": "2p3/2 of surface Al bonded to 6 O, and to Al of the species; its sort is unchecked against measurements", "r²SCAN": 0.12, "HSE06": 0.1, "PBEsol": 0.1}], "agreement": {"margin": 0.1, "all methods": {"on_each_member's_sign": {"agree": 2, "disagree": 0, "too_close_to_tell": 1}, "on_each_pair's_order": {"agree": 2, "disagree": 0, "too_close_to_tell": 1}}, "HSE06 against r²SCAN": {"on_each_member's_sign": {"agree": 2, "disagree": 0, "too_close_to_tell": 1}, "on_each_pair's_order": {"agree": 2, "disagree": 0, "too_close_to_tell": 1}, "mean_difference": -0.00667, "mean_absolute_difference_as_percent_of_the_mean_size": 4.2, "mean_absolute_difference_in_changes_between_members_as_percent_of_their_mean_size": 6.5}, "PBEsol against r²SCAN": {"on_each_member's_sign": {"agree": 2, "disagree": 0, "too_close_to_tell": 1}, "on_each_pair's_order": {"agree": 2, "disagree": 0, "too_close_to_tell": 1}, "mean_difference": -0.0133, "mean_absolute_difference_as_percent_of_the_mean_size": 8.3, "mean_absolute_difference_in_changes_between_members_as_percent_of_their_mean_size": 3.2}}}]}